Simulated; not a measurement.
{"formula": "BaFe(PO4)F2", "space_group": "P2_1/c", "property": "refractive index and optical absorption", "method": {"name": "r²SCAN+U by independent particles, moved to HSE06's gap, without excitons, local fields, phonons or spin–orbit coupling", "program": "dft", "known_error": "We have no test on magnets, and in our tests on 54 other crystals with direct gaps over 1.2 eV, it missed the refractive index measured below the gap by 3% on average."}, "notes": ["In a magnet one shift for all transitions is crude, and those within an ion's own shell, which colour many such crystals, are missing.", "The onsets share the error of HSE06's gap. In our tests on 44 magnetic insulators of 3d metals, HSE06 missed the measured gap, mostly an edge of absorption, by 0.7 eV on average, and was usually too wide.", "The remaining notes are on the crystal's structure and ground state.", "In our tests on oxides, the gap in r²SCAN with a U missed measured ones by 0.5 eV on average, and was about as often too wide as too narrow.", "r²SCAN+U can choose the wrong magnetic order, or give one to a crystal that really has none."], "values": {"refractive_index_at_long_wavelengths": 1.73, "electronic_permittivity": 3.0, "refractive_index_at_589_nm": 1.77, "refractive_index_at_589_nm_by_polarisation": {"at 56° from c": 1.72, "along b": 1.76, "at 28° from a": 1.82}, "birefringence_at_long_wavelengths": 0.085, "birefringence_at_589_nm": 0.105, "abbe_number": 28, "onset_of_direct_absorption_at_1_per_μm_eV": 3.75, "onset_above_band_gap_eV": 0.08, "onset_of_direct_absorption_at_10_per_μm_eV": 4.13, "direct_absorption_at_589_nm_per_μm": 0, "efficiency_of_an_ideal_solar_cell_0.5_μm_thick_by_direct_absorption_percent": 0.4}, "structure": {"cell": {"a": 5.243, "b": 12.789, "c": 7.951, "beta": 117.95}, "sites": [["Ba", "4e", 0.1438, 0.2026, 0.687], ["Fe", "2a", 0, 0, 0], ["Fe", "2d", 0.5, 0, 0.5], ["P", "4e", 0.3714, 0.6129, 0.3051], ["O", "4e", 0.227, 0.5965, 0.4331], ["O", "4e", 0.2764, 0.7176, 0.204], ["O", "4e", 0.2947, 0.1155, 0.0602], ["O", "4e", 0.3033, 0.5225, 0.1607], ["F", "4e", 0.1759, 0.5543, 0.7653], ["F", "4e", 0.3381, 0.1389, 0.4482]], "relaxed_in": "r²SCAN+U (U = 2.5 eV on Fe)", "starting_structure": "a calculated one from the Materials Project"}, "ground_state": {"method": "r²SCAN+U", "program": "dft", "energy_above_hull_meV_per_atom": 0, "magnetic_order": "antiferromagnetic"}, "notes_on_the_results": {"notes": ["Every transition is moved up by 1.13 eV, which makes the least direct gap 3.67 eV, as in HSE06. That is also its band gap.", "The transition across r²SCAN+U's least direct gap is weak: its Kane energy 2|p|²/m is 0.02 eV, as a mean over polarisations. That is summed over the 4 transitions within about 0.03 eV of the lowest. No transition at that point up to 3.0 eV higher has a mean Kane energy of 1 eV.", "Some polarisation reaches 1 per μm at 3.72 eV, and at 3.96 eV all of them do, a spread of 0.24 eV. The first polarisation lies at 19° from c and the last at 53° from a, 84° apart. In between, the strongest absorption falls back to 1.7 per μm, at 3.84 eV.", "Up to 11 eV, the mean ε₂, smoothed by 0.1 eV, has 5 peaks, of which the lowest in energy and the most prominent are 1.6 at 4.3 eV, 1.4 at 5.6 eV, 1.0 at 6.7 eV and 2.4 at 10.2 eV."]}, "run_times": {"this_property": ["HSE06 single point with band energies (72 atoms, 6 k-points, bands at 1 k-point, spin-polarised): 1.8 min on 32 vCPUs (AMD EPYC).", "r²SCAN+U single point with independent-particle optics (72 atoms, 54 k-points, 285 empty bands, k·p interpolation between the k-points, spin-polarised): 56 min on 32 vCPUs (AMD EPYC).", "r²SCAN+U single point with independent-particle optics (72 atoms, 54 k-points, 1 k-point for the optics, 189 empty bands, spin-polarised): 7.9 min on 16 vCPUs (AMD EPYC).", "Together these used 33 vCPU-hours."]}}